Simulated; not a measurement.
{"formula": "Pt4Cu3", "space_group": "C2/m", "property": "relaxed structure and formation energy", "method": {"name": "r²SCAN", "program": "our DFT code", "known_error": "On alloys and other crystals with few anions or none in our tests, it missed measured formation enthalpies by 0.05 eV per atom and volumes by 1.5% on average. Its competing phases and elements may have used any of our builds. Put on one zero, their energies agreed within 0.13 meV per atom in nine of ten, but about one magnetic run in fifty ended in another state."}, "notes": ["A learned potential took the relaxation's first steps, and DFT finished it. No distortion of lower symmetry was looked for, except any that an order of spins or orbitals brings, so the crystal may be unstable against one.", "The values with spin–orbit coupling rest on a further run, with no atom moved. All the others leave it out. In our tests on six compounds, our DFT code and VASP differed by 0.01 eV per atom on average in the coupling's effect on the formation energy.", "The hull is built from a list of measured and predicted phases of these elements, in the same method. Most of those were relaxed by a learned potential and then loosely by DFT, which in a few left the potential's cell as it was.", "In our tests the cohesive energies of 22 transition metals missed by 0.4 eV per atom on average, and a compound carries its elements' errors in proportion.", "The states at the Fermi level are averaged over about 0.1 eV.", "A label such as Pt1 counts that element's sites, in the structure's order.", "The formation energy is relative to fcc Pt and fcc Cu."], "structure": {"cell": {"a": 8.509, "b": 3.843, "c": 5.958, "beta": 98.01}, "sites": [["Pt", "4i", 0.144, 0, 0.4221], ["Pt", "4i", 0.4294, 0, 0.2653], ["Cu", "2a", 0, 0, 0], ["Cu", "4i", 0.2814, 0, 0.8605]], "relaxed_in": "r²SCAN", "before_relaxation": {"source": "a calculated one from the Alexandria database", "space_group": "C2/m", "cell": {"a": 8.59, "b": 3.885, "c": 6.021, "beta": 97.96}, "sites": [["Pt", "4i", 0.1436, 0, 0.4225], ["Pt", "4i", 0.4289, 0, 0.2669], ["Cu", "2a", 0, 0, 0], ["Cu", "4i", 0.2821, 0, 0.8605]]}}, "values": {"formation_energy_eV_per_atom": -0.127, "energy_above_hull_meV_per_atom": 45, "cohesive_energy_eV_per_atom": 5.04, "band_gap_eV": 0.0, "states_at_fermi_level_per_eV_per_atom": 0.63, "unenhanced_sommerfeld_coefficient_mJ_per_K2_per_mol_of_atoms": 1.48, "density_g_per_cm3": 16.71, "volume_Å3_per_atom": 13.78, "magnetic_order": "none", "formation_energy_with_spin_orbit_eV_per_atom": -0.117, "band_gap_with_spin_orbit_eV": 0.0, "states_at_fermi_level_with_spin_orbit_per_eV_per_atom": 0.65, "dimensions_of_bonding": 3, "is_polar": false, "nearest_neighbours_Å": {"Pt–Cu": 2.56}, "neighbours": {"Pt1": "4 Cu (1 at 2.64, 2 at 2.69 and 1 at 2.71 Å) and 8 Pt at 2.71 to 2.81 Å [cuboctahedron]", "Pt2": "6 Cu at 2.56 to 2.67 Å and 6 Pt (3 at 2.72, 2 at 2.81 and 1 at 2.89 Å) [cuboctahedron]", "Cu1": "6 Pt (4 at 2.61 and 2 at 2.64 Å) and 6 Cu (2 at 2.64 and 4 at 2.72 Å) [cuboctahedron]", "Cu2": "7 Pt at 2.56 to 2.71 Å and 5 Cu (3 at 2.64 and 2 at 2.72 Å) [cuboctahedron]"}, "lowest_mixture_of_other_formulas": [{"formula": "PtCu", "space_group": "R-3m", "share_of_atoms": 0.714, "formation_energy_eV_per_atom": -0.184, "structure_is_from": "the Materials Project"}, {"formula": "Pt3Cu", "space_group": "Cmmm", "share_of_atoms": 0.286, "formation_energy_eV_per_atom": -0.141, "structure_is_from": "Alexandria"}], "energy_above_that_mixture_meV_per_atom": 45}, "notes_on_the_results": {"notes": ["Another structure of this formula, one from Alexandria in space group R3, lies 7 meV per atom below the crystal. That structure has a formation energy of −0.134 eV per atom and 13.8 Å³ per atom, and is listed with 7 atoms in its primitive cell. On its own mesh of k-points, that structure's gap is zero in r²SCAN.", "No lower state came from starting with parallel or opposed spins."]}, "run_times": {"relaxation_and_ground_state": ["The learned potential PET-MAD, first guess at the structure, which DFT may not use (7 atoms): 16 s on 4 vCPUs (AMD EPYC).", "Our DFT code, r²SCAN single point, 9 runs (7 atoms): from 9 s (100 k-points, spin-polarised) to 31 s (360 k-points, spin-polarised, light settings) on 4 vCPUs, summing to 2.5 min.", "Our DFT code, r²SCAN single point, 3 runs: from 7 s (7 atoms, 960 k-points) to 14 s (14 atoms, 192 k-points, spin-polarised, light settings) on 16 vCPUs (AMD EPYC), summing to 33 s.", "Our DFT code, r²SCAN relaxation (7 atoms, 400 k-points, 5 steps): 10 s on 16 vCPUs (AMD EPYC).", "Our DFT code, r²SCAN single point with band energies (7 atoms, 480 k-points, bands at 598 k-points): 14 s on 16 vCPUs (AMD EPYC).", "Our DFT code, r²SCAN single point with density of states (7 atoms, 240 k-points, 1,920-point k-mesh for the density of states): 7 s on 16 vCPUs (AMD EPYC).", "Our DFT code, r²SCAN+SOC single point with density of states (7 atoms, 240 k-points, 1,920-point k-mesh for the density of states): 41 s on 16 vCPUs (AMD EPYC).", "Together these used 39 vCPU-minutes."]}}